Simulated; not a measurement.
{"formula": "AcNbO4", "space_group": "I4_1/a", "property": "refractive index and optical absorption", "method": {"name": "r²SCAN by independent particles, moved to HSE06's gap, without excitons, local fields, phonons or spin–orbit coupling", "program": "dft", "known_error": "In our tests on 54 crystals with direct gaps over 1.2 eV, it missed the refractive index measured below the gap by 3% on average, while Abbe numbers were about a quarter too high, and absorption near the edge was often only half the measured."}, "notes": ["The onsets share the error of HSE06's gap. In our tests on 35 oxides of early transition metals to which it gave over 4 eV, HSE06's gap was always wider than the measured one, mostly an edge of absorption, by 1.0 eV on average.", "Coordinates of k are in the reciprocal axes of the conventional cell.", "The remaining notes are on the crystal's structure and ground state.", "In a wide-gap oxide of Ti, V, Nb, Ta, Mo or W, the gap in r²SCAN is typically 0 to 15% below the measured edge of absorption, by our tests."], "values": {"refractive_index_at_long_wavelengths": 2.0, "electronic_permittivity": 4.0, "refractive_index_at_589_nm": 2.04, "refractive_index_at_589_nm_by_polarisation": {"across c": 2.05, "along c": 2.0}, "birefringence_at_long_wavelengths": 0.049, "birefringence_at_589_nm": 0.053, "abbe_number": 41, "onset_of_direct_absorption_at_1_per_μm_eV": 6.1, "onset_above_band_gap_eV": 0.05, "onset_of_direct_absorption_at_10_per_μm_eV": 6.2, "direct_absorption_at_589_nm_per_μm": 0, "efficiency_of_an_ideal_solar_cell_0.5_μm_thick_by_direct_absorption_percent": 0.0}, "structure": {"origin_choice": 2, "cell": {"a": 5.52, "c": 12.058}, "sites": [["Ac", "4a", 0, 0.25, 0.125], ["Nb", "4b", 0, 0.25, 0.625], ["O", "16f", 0.1499, 0.0082, 0.7082]], "relaxed_in": "r²SCAN", "starting_structure": "a calculated one, made by putting other elements into a structure from the Materials Project or the Crystallography Open Database and relaxing it with the learned potential PET-OMat"}, "ground_state": {"method": "r²SCAN", "program": "dft", "energy_above_hull_meV_per_atom": 0, "magnetic_order": "none"}, "notes_on_the_results": {"notes": ["Every transition is moved up by 1.08 eV, which makes the least direct gap 6.07 eV, as in HSE06. The band gap in HSE06 is 6.05 eV, and without phonons nothing is absorbed between the two.", "The transition across r²SCAN's least direct gap, at the zone-boundary point k = (0, 0, 1), is weak: its Kane energy 2|p|²/m is 0.31 eV, as a mean over polarisations (0.46 across c and 0.00 along c). Several states lie at each end, and the Kane energy is summed over those at one end. The first transition at that point whose mean Kane energy is 1 eV or more lies 0.40 eV higher.", "Some polarisation reaches 1 per μm at 6.09 eV, and at 6.24 eV all of them do, a spread of 0.16 eV. By axis, it is first reached at 6.09 eV across c and 6.24 eV along c.", "Up to 13 eV, the mean ε₂, smoothed by 0.1 eV, has peaks of 6.4 at 6.9 eV and 6.9 at 9.4 eV."]}, "run_times": {"this_property": ["HSE06 single point with band energies (12 atoms, 32 k-points, bands at 7 k-points): 1.9 min on 16 vCPUs (AMD EPYC).", "r²SCAN single point with independent-particle optics, 2 runs (12 atoms, 5×5×5 k-mesh): 26 s (1 k-point for the optics, 59 empty bands) and 5.0 min (73 empty bands, k·p interpolation between the k-points) on 4 vCPUs (Intel Xeon).", "Together these used 53 vCPU-minutes."]}}